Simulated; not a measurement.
{"formula": "NbSeBr3", "space_group": "P2/c", "property": "band gap under pressure", "method": {"name": "r²SCAN+rVV10, from cells of slightly less and more volume with the shape and atoms relaxed, at 0 K", "program": "dft", "known_error": "In our tests of r²SCAN on nine mostly stiff crystals without moments, the gap's dE/d ln V was on average 1.0 eV from the measured one and its dE/dP 7 meV per GPa, though a soft crystal's error per GPa can be many times that."}, "notes": ["Its molecules, chains or layers are only weakly bound to one another, so the modulus, and any slope per GPa, is rough."], "caution": "Some of these results are doubtful; see the notes after them.", "values": {"gap_slope_with_pressure_meV_per_GPa": -47.8, "gap_slope_with_log_volume_eV": 0.77, "least_direct_gap_slope_with_log_volume_eV": 0.34, "hydrostatic_bulk_modulus_GPa": 16.1}, "structure": {"cell": {"a": 6.604, "b": 6.921, "c": 12.538, "beta": 99.07}, "sites": [["Nb", "4g", 0.0709, 0.142, 0.15], ["Se", "4g", 0.1637, 0.4143, 0.2996], ["Br", "4g", 0.1566, 0.1877, 0.5439], ["Br", "4g", 0.2556, 0.0639, 0.8074], ["Br", "4g", 0.3648, 0.2962, 0.0736]], "relaxed_in": "r²SCAN+rVV10", "starting_structure": "a calculated one from the Materials Project"}, "ground_state": {"method": "r²SCAN+rVV10", "program": "dft", "energy_above_hull_meV_per_atom": 0, "band_gap_eV": 0.96, "magnetic_order": "none"}, "notes_on_the_results": {"notes": ["With 2% less and more volume (steps of 0.02 in ln V), and the shape and atoms relaxed, the pressure changes by +0.35 and −0.29 GPa, which is a bulk modulus of 16.1 GPa. Each 1% of volume changes a by 0.44%, b by 0.38% and c by 0.16%, and the angles too.", "The r²SCAN+rVV10 gap changes by −16 meV when squeezed and by +14 meV when stretched, so dE/d ln V is 0.77 eV and dE/dP is −47.8 meV per GPa.", "The least direct gap changes by −7 meV when squeezed and by +7 meV when stretched, so its dE/d ln V is 0.34 eV and its dE/dP is −21.0 meV per GPa.", "A slope of under 1 eV in the volume is within the method's error, so even its sign is unsure.", "The remaining notes are on the crystal's structure and ground state.", "At its size, the gap in r²SCAN+rVV10 is typically 20 to 40% too narrow, by our tests, and can be under half the real one."]}, "run_times": {"this_property": ["r²SCAN+rVV10 relaxation in a fixed cell, 9 runs (20 atoms, 72 k-points): from 12 s (1 step) to 34 s (5 steps) on 16 vCPUs (AMD EPYC), summing to 3.6 min.", "r²SCAN+rVV10 single point with band energies, 3 runs (20 atoms, 24 k-points, bands at 40 k-points): 14 to 16 s each on 16 vCPUs (AMD EPYC), summing to 44 s.", "Together these used 69 vCPU-minutes."]}}